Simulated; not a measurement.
{"formula": "Na3AlH6", "space_group": "Fm-3m", "property": "effective masses", "method": {"name": "r²SCAN without spin–orbit coupling or phonons, as the bare bands' conductivity masses, averaged over each edge's carriers at 300 K", "program": "The DFT code and BoltzTraP2 26.3.1", "known_error": "In our tests against HSE06 with spin–orbit coupling, r²SCAN's mean masses were 8% off for the electrons of 12 semiconductors and 13% off for the holes of nine, which were mostly too light."}, "notes": ["The distance to the next band is the least at one k-point, among the states within 0.1 eV of the edge.", "The remaining notes are on the crystal's structure and ground state.", "The gap in r²SCAN is typically 20 to 30% too narrow, by our tests."], "structure": {"cell": {"a": 7.686}, "sites": [["Na", "4a", 0, 0, 0], ["Na", "8c", 0.25, 0.25, 0.25], ["Al", "4b", 0.5, 0.5, 0.5], ["H", "24e", 0.2742, 0, 0]], "relaxed_in": "r²SCAN", "starting_structure": "a calculated one from the Materials Cloud three-dimensional crystals database, as copied in the data set Massive Atomic Diversity"}, "values": {"electron_mass_mₑ": 0.43, "electron_density_of_states_mass_mₑ": 0.42, "effective_density_of_conduction_states_at_300_K_per_cm3": 6.7e+18, "conduction_bottom_at": "Γ", "distance_to_the_next_conduction_band_eV": 1.4, "hole_mass_mₑ": 1.1, "hole_density_of_states_mass_mₑ": 2.6, "effective_density_of_valence_states_at_300_K_per_cm3": 1e+20, "valence_top_at": "X", "distance_to_the_next_valence_band_eV": 1.52}, "ground_state": {"method": "r²SCAN", "program": "dft", "energy_above_hull_meV_per_atom": 34, "magnetic_order": "none"}, "notes_on_the_results": {"notes": ["The remaining notes are on the crystal's structure and ground state.", "The crystal lies 34 meV per atom above another structure of this formula, a measured one (COD 1521855) in space group P2_1/c."]}, "run_times": {"this_property": ["r²SCAN single point with band energies, 4 runs (10 atoms, 5×5×5 k-mesh): from 5 s (bands at 7 k-points) to 8 s (bands at 123 k-points) on 4 vCPUs (AMD EPYC), summing to 26 s.", "r²SCAN single point with band energies, 2 runs (10 atoms, 5×5×5 k-mesh, bands at 320 k-points): 3 to 5 s each on 16 vCPUs (AMD EPYC).", "BoltzTraP2, band interpolation and Boltzmann transport (10 atoms, 3 bands, 229 irreducible k-points): 15 s on 4 vCPUs (AMD EPYC).", "Together these used 4.9 vCPU-minutes."]}}